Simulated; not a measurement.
{"formula": "CdIn2UCl8", "space_group": "P2/m", "property": "refractive index and optical absorption", "method": {"name": "r²SCAN+U by independent particles, moved to HSE06's gap, without excitons, local fields, phonons or spin–orbit coupling", "program": "dft", "known_error": "We have no test on magnets, and in our tests on 54 other crystals with direct gaps over 1.2 eV, it missed the refractive index measured below the gap by 3% on average."}, "notes": ["Spin–orbit coupling, which is left out, splits a partly filled f shell, and may change the gap and this spectrum markedly.", "The onsets share the error of HSE06's gap. We have no test on such magnets, and in our tests on four magnetic dioxides of actinides HSE06 missed the measured gap by 0.3 eV on average.", "The remaining notes are on the crystal's structure and ground state.", "The ground state's moments on uranium are the spins alone, without the orbital moments that spin–orbit coupling brings. The real moments on uranium, and their order, may be quite different, or they may vanish.", "In our tests on UO₂, CeO₂ and CeF₃, the gap in r²SCAN+U was about 1 to 3 eV too narrow (against the measured gaps in Chen and Kaltsoyannis, J. Phys. Chem. C 126, 11426, 2022; Lukens et al., Chemical Science, 2023; and Itoh et al., Journal of Luminescence, 2009).", "r²SCAN+U can choose the wrong magnetic order, or give one to a crystal that really has none."], "caution": "Some of these results are doubtful; see the notes after them.", "values": {"refractive_index_at_long_wavelengths": 1.87, "electronic_permittivity": 3.51, "refractive_index_at_589_nm": 1.95, "refractive_index_at_589_nm_by_polarisation": {"at 40° from a": 1.89, "along b": 1.95, "at 43° from c": 2.0}, "birefringence_at_long_wavelengths": 0.099, "birefringence_at_589_nm": 0.102, "abbe_number": null, "onset_of_direct_absorption_at_1_per_μm_eV": 2.82, "onset_above_band_gap_eV": 0.57, "onset_of_direct_absorption_at_10_per_μm_eV": 4.15, "direct_absorption_at_589_nm_per_μm": 0, "efficiency_of_an_ideal_solar_cell_0.5_μm_thick_by_direct_absorption_percent": 8.6}, "structure": {"cell": {"a": 6.58, "b": 8.363, "c": 7.084, "beta": 92.67}, "sites": [["Cd", "1a", 0, 0, 0], ["In", "2l", 0.5, 0.2343, 0.5], ["U", "1b", 0, 0.5, 0], ["Cl", "2m", 0.1982, 0, 0.2955], ["Cl", "2n", 0.2212, 0.5, 0.3224], ["Cl", "4o", 0.2309, 0.2691, 0.8718]], "relaxed_in": "r²SCAN+U (U = 1 eV on uranium)", "starting_structure": "a calculated one from the Alexandria database"}, "ground_state": {"method": "r²SCAN+U", "program": "dft", "energy_above_hull_meV_per_atom": 96, "magnetic_order": "ferromagnetic", "kind_of_order_is_decided_in_this_method": false}, "notes_on_the_results": {"notes": ["Every transition is moved up by 1.19 eV, which makes the least direct gap 2.28 eV, as in HSE06. The band gap in HSE06 is 2.26 eV, and without phonons nothing is absorbed between the two.", "The transition across r²SCAN+U's least direct gap, at Γ, is forbidden or nearly so: its Kane energy 2|p|²/m is under 0.01 eV. The first transition at that point whose mean Kane energy is 1 eV or more lies 1.57 eV higher.", "Direct absorption that is under 1 per μm, but can still matter in a thick piece, begins at the least direct gap of 2.28 eV.", "Some polarisation reaches 1 per μm at 2.37 eV, and at 3.03 eV all of them do, a spread of 0.66 eV. The first polarisation lies at 36° from a and the last at 39° from a, 2° apart. In between, the strongest absorption falls back to 0.78 per μm, at 2.64 eV.", "Up to 9 eV, the mean ε₂, smoothed by 0.1 eV, has peaks of 0.42 at 3.2 eV and 4.7 at 7.9 eV.", "The mean index rises by 0.0509 from 656 to 486 nm, for an Abbe number of 18.6, which doesn't count, since the crystal absorbs at or near those wavelengths.", "Sunlight (AM1.5G) offers 9.7 mA/cm² above the band gap of 2.26 eV, of which a film 500 nm thick on a mirror, with no reflection at its front, absorbs 4.8. With only the radiative loss of a perfect absorber with that gap, a film's efficiency would be 8.6%. That is as uncertain as the absorption near the edge.", "The shift exceeds the gap that it corrects, so the strength of the absorption near the edge is uncertain. Where that absorption is strong, the index is uncertain too, even at long wavelengths. In a magnet one shift for all transitions is crude, and those within an ion's own shell, which colour many such crystals, are missing. With uranium, spin–orbit coupling could lower the edge by anything from almost nothing to about 1.2 eV, and no value from this spectrum is corrected for that. If p, d or f levels of uranium form a band edge, spin–orbit coupling mixes them, which can brighten a weak or forbidden transition, though not one that parity forbids, and can shrink the spread between polarisations. r²SCAN+U misplaces the f levels of uranium, so the transitions from or to them are unreliable.", "The remaining notes are on the crystal's structure and ground state.", "The magnetic order is undecided, since the lowest states are too close to rank with confidence.", "The gap depends on the order: in r²SCAN+U and on the same k-points, another state, with opposed spins and no net moment, has a gap that is 0.12 eV wider."]}, "run_times": {"this_property": ["HSE06 single point with band energies, 2 runs (12 atoms, 24 k-points, bands at 4 k-points, spin-polarised): 5.4 to 6.6 min each on 16 vCPUs (Intel Xeon).", "PBEsol+U single point, 2 runs (12 atoms, 8 k-points, spin-polarised): 9 s to 1.9 min each on 4 vCPUs (Intel Xeon).", "PBEsol+U search for the lowest filling of the orbitals (12 atoms, 8 k-points, spin-polarised, light settings): 2.5 min on 4 vCPUs (Intel Xeon).", "r²SCAN+U single point with independent-particle optics, 2 runs (12 atoms, 108 k-points, spin-polarised): 54 s (1 k-point for the optics, 32 empty bands) and 14 min (80 empty bands, k·p interpolation between the k-points) on 16 vCPUs (Intel Xeon).", "Together these used 7.5 vCPU-hours."]}}